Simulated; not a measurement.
{"material": "amorphous SiO₂/largely crystalline HfO₂ with an oxide layer of 75% Mo and 25% Pa", "family": "dipole layers between amorphous silica and largely crystalline hafnia", "design": {"dopant": "Pa", "codopant": "Mo", "share": 75}, "added_cations_1e14_per_cm2": {"Mo": 5.44, "Pa": 1.81}, "method": "Learned potentials made this structure. NEP89 quenched the two films, and PET-MAD relaxed them, and then, with every mass set to 25 u, melted the middle of the stack at 5000 K, held it at 3200 K for 4.5 ps, cooled it to 1400 K in 9 ps and then to 100 K, and relaxed it. r²SCAN at 500 eV (PAW, Γ point, dipole correction) then relaxed it for up to 12 steps, towards 0.12 eV/Å. Atoms tagged 0 stayed where the potentials put them, and those tagged 2 moved as one body. The undoped stacks' and crystalline oxides' values were calculated beforehand in the DFT code, with the same PAW files. A threshold shift is the vacuum step of a blank, which is the same stack with a layer of HfO₂, less this stack's.", "check_against_measurements": "This method missed its check: for six elements, differences between mean shifts were 0.32 V off, where 0.25 was allowed and predicting no change gives 0.44. That supports a large change's direction, and not its size. The other quantities are unchecked. No measured shift was compared for Mo. No measured shift was compared for Pa.", "limits": "There is no silicon channel, gate metal or fixed charge, and the layer was put at the interface by hand. The potentials have no explicit long-range electrostatics. PET-MAD's energies favour large dipoles more than r²SCAN's do, so it probably exaggerates differences between layers. The slab's free faces can set its gap. The melt's height is fixed by an assumed volume for each oxide, which the added thickness mostly repeats.", "note": "This is one small glass. Its step scatters from glass to glass by 0.6 to 1.2 V, depending on the layer, so only the mean of many is a prediction. A state's shares are as the DFT code divides it among the atoms, and another division would give other shares.", "zero_of_the_shifts": "The blank only adds HfO₂ to HfO₂, which should shift nothing, yet its vacuum step lies 0.26 ± 0.05 V from that of the stack with no layer, for an unknown cause. So the zero of these shifts is unsure by about that much, and those from the blank were mostly more negative than the measured ones. This layer's mean shift is negative from the blank and positive from the stack with no layer, so the calculation doesn't show which way it moves a threshold.", "threshold_shift_of_all_cells_V": {"mean": -0.238, "standard_error": 0.08, "cells": 124, "mean_from_the_stack_with_no_layer": 0.026}, "r2SCAN": {"vacuum_step_hafnia_less_silica_eV": -1.584, "slab_gap_eV": 2.591, "highest_filled_state_shares": {"O": 0.95, "Si": 0.0, "Hf": 0.05, "Mo": 0.0, "Pa": 0.0}, "lowest_empty_state_shares": {"O": 0.35, "Si": 0.0, "Hf": 0.02, "Mo": 0.53, "Pa": 0.1}, "threshold_shift_V": 1.037, "largest_force_left_eV_per_angstrom": 0.083, "dopants": {"Mo": {"effective_coordination_number": 3.85, "oxygen_bond_angstrom": 1.78, "share_of_its_oxygens_on_Si": 0.12, "share_of_its_oxygens_on_Hf": 0.33}, "Pa": {"effective_coordination_number": 6.69, "oxygen_bond_angstrom": 2.25, "share_of_its_oxygens_on_Si": 0.0, "share_of_its_oxygens_on_Hf": 0.62}}, "Si_O_Si_bridges": 46, "oxygens_on_one_Si": 4, "O_O_bonds": 0}, "structure_from_the_learned_potentials": {"cell_angstrom": [10.5, 10.5, 31.0], "elements": "O O Si Si O O O O O Si O O O Si Si Si O O Si O Si O O Si O Si O Si O O O O O O O Si Si O Si O Si Si Si O O O Si Si O Si O O O O Si O O Si O O O O O O Si O O O O O Si O Hf O O O O Hf Hf Hf O O O O O Hf O Hf O Hf O O O O Hf Hf O O Hf O O O Hf Hf Hf O O O O Hf O O Hf O O Hf Hf O O O O O O O O Hf O Hf O O O O Hf O O O Hf Hf O Hf O O Hf O Mo O Mo O O O O O O Mo O Mo O O O O O O O O O O O O Mo O Pa Mo Pa O O", "tags": "0101110001010011111010110011101101100000001000010100000110111011010100112212122211112121211122221212111212221122211211221221111211121221222112121111111111111111111111111111111", "positions_angstrom": [[4.548, 9.423, 6.491], [9.85, 3.481, 9.56], [1.286, 8.733, 9.1], [0.658, 2.592, 9.959], [2.101, 3.764, 18.195], [3.651, 0.327, 10.468], [8.358, 1.677, 8.661], [8.595, 7.397, 7.954], [8.01, 4.345, 7.766], [4.191, 6.897, 10.413], [7.079, 8.586, 6.001], [0.553, 1.602, 11.249], [4.397, 6.359, 8.878], [4.321, 5.8, 7.381], [5.914, 8.45, 12.34], [3.376, 9.654, 11.566], [8.932, 8.67, 10.216], [7.394, 5.493, 12.678], [8.827, 5.992, 12.055], [0.946, 1.65, 8.643], [9.355, 7.321, 9.408], [2.76, 8.645, 8.412], [5.954, 1.378, 9.903], [3.358, 5.001, 14.027], [8.089, 6.135, 5.775], [7.242, 4.876, 6.422], [7.265, 9.31, 12.106], [4.353, 1.697, 9.969], [4.683, 9.478, 12.502], [6.336, 0.711, 5.519], [3.202, 8.162, 10.838], [3.541, 5.575, 11.039], [6.229, 2.314, 7.558], [6.099, 7.544, 13.669], [2.569, 4.174, 12.864], [0.662, 1.818, 7.032], [0.393, 9.435, 6.425], [3.767, 2.085, 8.493], [6.037, 2.273, 5.961], [2.039, 2.406, 6.456], [8.977, 3.139, 8.23], [6.831, 1.205, 8.559], [0.757, 0.046, 11.655], [0.237, 0.528, 6.126], [6.647, 10.227, 7.938], [4.456, 2.57, 5.82], [3.451, 2.866, 7.075], [8.803, 8.907, 11.82], [1.895, 8.942, 5.983], [3.006, 4.081, 11.304], [9.952, 2.892, 6.947], [6.951, 3.549, 5.449], [3.434, 4.455, 7.358], [9.718, 8.455, 5.832], [8.378, 7.651, 6.367], [4.118, 2.926, 11.002], [1.771, 3.704, 10.326], [3.227, 8.516, 6.838], [9.872, 10.021, 12.301], [9.883, 4.973, 12.775], [2.122, 10.188, 12.494], [3.613, 6.975, 6.511], [4.867, 5.215, 13.432], [5.602, 7.407, 11.083], [6.135, 9.835, 6.44], [8.905, 6.086, 10.414], [0.512, 7.299, 9.276], [9.128, 7.503, 12.579], [0.296, 9.447, 8.038], [5.799, 5.492, 6.815], [6.254, 5.94, 13.75], [1.12, 9.686, 10.348], [1.44, 0.099, 24.021], [5.274, 8.853, 23.542], [1.16, 7.11, 21.84], [0.071, 0.102, 25.494], [3.921, 7.106, 21.714], [9.277, 1.848, 25.121], [1.439, 7.099, 24.02], [9.277, 8.847, 25.124], [6.392, 5.301, 19.987], [9.184, 4.954, 15.861], [5.647, 10.239, 15.643], [3.983, 10.438, 17.988], [5.32, 7.102, 25.5], [7.613, 0.186, 20.108], [8.131, 0.098, 25.55], [7.663, 3.542, 20.188], [2.552, 1.849, 23.738], [2.504, 7.053, 20.181], [6.442, 7.038, 21.864], [1.206, 5.541, 16.36], [0.072, 7.101, 25.495], [8.131, 3.599, 25.548], [4.024, 8.847, 25.125], [6.688, 7.099, 24.026], [9.12, 9.151, 19.435], [0.024, 5.354, 23.537], [5.069, 8.83, 21.431], [7.8, 1.849, 23.738], [1.167, 0.031, 21.81], [8.868, 1.863, 19.855], [3.598, 3.241, 16.997], [1.439, 3.599, 24.02], [2.416, 3.625, 20.268], [8.131, 7.098, 25.551], [5.32, 0.1, 25.499], [7.8, 5.35, 23.737], [1.117, 8.461, 16.414], [7.547, 6.992, 20.087], [7.802, 8.848, 23.738], [5.32, 3.6, 25.5], [4.024, 5.348, 25.126], [1.027, 5.344, 19.897], [3.683, 2.046, 19.707], [4.024, 1.847, 25.127], [10.234, 1.81, 21.413], [8.95, 5.189, 19.69], [0.025, 8.853, 23.538], [5.274, 5.353, 23.543], [3.584, 5.31, 20.006], [0.071, 3.6, 25.493], [2.879, 3.6, 25.548], [5.325, 2.214, 16.98], [1.132, 8.741, 19.758], [10.212, 5.348, 21.426], [9.106, 3.606, 21.664], [6.689, 0.098, 24.027], [6.414, 0.124, 21.847], [8.395, 2.872, 14.157], [1.157, 1.872, 19.98], [2.879, 0.098, 25.549], [4.996, 5.323, 21.477], [0.024, 1.854, 23.536], [2.553, 8.849, 23.734], [3.91, 0.136, 21.495], [9.276, 5.348, 25.122], [6.688, 3.599, 24.026], [5.273, 1.854, 23.542], [5.019, 1.888, 21.423], [10.131, 2.668, 17.317], [2.878, 7.098, 25.548], [10.347, 8.886, 21.37], [2.552, 5.349, 23.736], [2.459, 7.27, 16.32], [7.018, 0.078, 18.09], [9.631, 3.991, 14.394], [6.43, 3.589, 21.885], [7.133, 6.764, 17.929], [6.368, 1.898, 19.942], [9.126, 7.169, 21.357], [4.908, 4.941, 17.462], [0.647, 0.069, 17.88], [0.641, 1.387, 16.529], [7.488, 3.962, 17.861], [5.519, 0.415, 17.175], [3.918, 8.104, 16.187], [9.123, 0.025, 21.58], [3.68, 8.737, 19.885], [6.646, 5.519, 15.3], [3.491, 4.013, 15.283], [6.558, 8.779, 20.033], [10.433, 0.577, 15.244], [0.543, 3.101, 14.87], [2.415, 1.665, 16.374], [2.545, 6.862, 18.073], [1.121, 3.646, 21.88], [8.935, 9.184, 16.701], [10.106, 8.827, 17.821], [10.038, 7.052, 18.007], [0.058, 4.856, 17.758], [6.596, 5.284, 17.136], [2.527, 0.117, 19.77], [3.88, 3.558, 21.761], [2.735, 6.4, 14.555]]}, "structure_after_r2SCAN": {"cell_angstrom": [10.5, 10.5, 31.0], "elements": "O O Si Si O O O O O Si O O O Si Si Si O O Si O Si O O Si O Si O Si O O O O O O O Si Si O Si O Si Si Si O O O Si Si O Si O O O O Si O O Si O O O O O O Si O O O O O Si O Hf O O O O Hf Hf Hf O O O O O Hf O Hf O Hf O O O O Hf Hf O O Hf O O O Hf Hf Hf O O O O Hf O O Hf O O Hf Hf O O O O O O O O Hf O Hf O O O O Hf O O O Hf Hf O Hf O O Hf O Mo O Mo O O O O O O Mo O Mo O O O O O O O O O O O O Mo O Pa Mo Pa O O", "tags": "0101110001010011111010110011101101100000001000010100000110111011010100112212122211112121211122221212111212221122211211221221111211121221222112121111111111111111111111111111111", "positions_angstrom": [[4.548, 9.423, 6.491], [9.835, 3.453, 9.578], [1.286, 8.733, 9.1], [0.642, 2.56, 9.962], [2.558, 3.288, 17.958], [3.692, 0.324, 10.523], [8.358, 1.677, 8.661], [8.595, 7.397, 7.954], [8.01, 4.345, 7.766], [4.174, 6.882, 10.405], [7.079, 8.586, 6.001], [0.554, 1.572, 11.258], [4.397, 6.359, 8.878], [4.321, 5.8, 7.381], [5.92, 8.309, 12.375], [3.413, 9.624, 11.594], [8.906, 8.62, 10.234], [7.488, 5.37, 12.43], [8.95, 5.9, 11.975], [0.946, 1.65, 8.643], [9.367, 7.305, 9.392], [2.76, 8.645, 8.412], [5.966, 1.358, 9.904], [3.565, 4.743, 13.869], [8.089, 6.135, 5.775], [7.242, 4.876, 6.422], [7.283, 9.164, 12.195], [4.372, 1.679, 9.954], [4.696, 9.357, 12.553], [6.336, 0.711, 5.519], [3.206, 8.16, 10.828], [3.469, 5.581, 11.029], [6.229, 2.314, 7.558], [6.102, 7.278, 13.615], [2.617, 4.008, 12.791], [0.662, 1.818, 7.032], [0.393, 9.435, 6.425], [3.767, 2.085, 8.493], [6.037, 2.273, 5.961], [2.039, 2.406, 6.456], [8.977, 3.139, 8.23], [6.831, 1.205, 8.559], [0.766, 0.011, 11.667], [0.237, 0.528, 6.126], [6.647, 10.227, 7.938], [4.456, 2.57, 5.82], [3.451, 2.866, 7.075], [8.823, 8.82, 11.845], [1.895, 8.942, 5.983], [3.011, 4.05, 11.221], [9.952, 2.892, 6.947], [6.951, 3.549, 5.449], [3.434, 4.455, 7.358], [9.718, 8.455, 5.832], [8.378, 7.651, 6.367], [4.168, 2.952, 10.928], [1.769, 3.67, 10.275], [3.227, 8.516, 6.838], [9.882, 9.957, 12.3], [9.994, 4.907, 12.763], [2.137, 10.149, 12.499], [3.613, 6.975, 6.511], [5.044, 4.884, 13.218], [5.596, 7.349, 11.063], [6.135, 9.835, 6.44], [9.008, 6.017, 10.347], [0.512, 7.299, 9.276], [9.217, 7.402, 12.547], [0.296, 9.447, 8.038], [5.799, 5.492, 6.815], [6.388, 5.684, 13.572], [1.125, 9.686, 10.342], [1.82, -0.477, 23.794], [5.654, 8.277, 23.315], [1.544, 6.547, 21.622], [0.451, -0.474, 25.267], [4.307, 6.537, 21.514], [9.657, 1.272, 24.895], [1.819, 6.523, 23.793], [9.657, 8.271, 24.897], [6.8, 4.729, 19.804], [9.264, 4.554, 15.918], [5.949, 9.556, 15.436], [4.246, 9.928, 17.745], [5.7, 6.526, 25.273], [7.974, -0.361, 19.883], [8.511, -0.478, 25.323], [8.053, 2.975, 19.914], [2.932, 1.273, 23.511], [2.884, 6.491, 19.994], [6.828, 6.473, 21.642], [1.366, 5.177, 15.947], [0.452, 6.525, 25.268], [8.511, 3.023, 25.322], [4.404, 8.271, 24.898], [7.068, 6.523, 23.8], [9.528, 8.734, 19.204], [0.404, 4.778, 23.31], [5.46, 8.246, 21.192], [8.18, 1.273, 23.511], [1.562, -0.531, 21.564], [9.251, 1.278, 19.635], [4.026, 2.808, 16.721], [1.819, 3.023, 23.794], [2.825, 3.05, 20.061], [8.511, 6.522, 25.324], [5.7, -0.476, 25.272], [8.18, 4.774, 23.51], [1.583, 8.105, 16.298], [7.935, 6.403, 19.852], [8.182, 8.272, 23.511], [5.7, 3.024, 25.274], [4.404, 4.772, 24.9], [1.421, 4.749, 19.734], [4.068, 1.463, 19.524], [4.404, 1.271, 24.9], [10.614, 1.258, 21.186], [9.376, 4.66, 19.444], [0.405, 8.277, 23.311], [5.654, 4.777, 23.316], [3.977, 4.763, 19.789], [0.451, 3.024, 25.266], [3.259, 3.024, 25.322], [5.639, 1.606, 16.589], [1.514, 8.209, 19.541], [10.582, 4.783, 21.222], [9.489, 3.048, 21.414], [7.069, -0.478, 23.8], [6.789, -0.443, 21.617], [8.528, 2.718, 13.929], [1.553, 1.33, 19.768], [3.259, -0.478, 25.322], [5.391, 4.754, 21.26], [0.404, 1.278, 23.309], [2.933, 8.273, 23.507], [4.3, -0.453, 21.235], [9.656, 4.772, 24.896], [7.068, 3.023, 23.8], [5.653, 1.278, 23.316], [5.411, 1.321, 21.203], [10.571, 2.337, 17.185], [3.258, 6.522, 25.321], [10.716, 8.349, 21.164], [2.932, 4.773, 23.509], [2.763, 6.769, 16.176], [7.284, -0.492, 17.873], [9.765, 3.79, 14.299], [6.814, 3.001, 21.652], [7.572, 6.156, 17.716], [6.747, 1.343, 19.707], [9.523, 6.636, 21.098], [5.468, 4.333, 17.149], [1.034, -0.333, 17.688], [0.988, 1.026, 16.366], [7.86, 3.315, 17.698], [5.809, -0.171, 16.918], [4.317, 7.379, 16.404], [9.493, -0.53, 21.391], [4.063, 8.139, 19.645], [6.929, 5.16, 15.017], [3.698, 3.798, 15.152], [6.969, 8.199, 19.807], [10.68, 0.278, 15.106], [0.652, 2.828, 14.636], [2.729, 1.304, 16.034], [2.562, 6.109, 17.894], [1.505, 3.074, 21.669], [9.362, 8.796, 16.468], [10.495, 8.428, 17.624], [10.382, 6.646, 17.785], [0.586, 4.526, 17.61], [7.177, 4.694, 16.829], [2.9, -0.449, 19.556], [4.26, 2.996, 21.549], [3.052, 6.208, 14.365]]}, "run_times": ["melt and quench of 2 cells with the learned potential PET-MAD, 64 runs (175 atoms): 2,319 to 5,600 s each on 4 vCPUs (AMD EPYC, Intel Xeon).", "r²SCAN relaxation, 127 runs (175 atoms): 278 to 2,631 s each on 16 vCPUs (AMD EPYC, Intel Xeon).", "HSE06 single point, 4 runs (175 atoms): 526 to 1,227 s each on 16 vCPUs (AMD EPYC, Intel Xeon)."]}